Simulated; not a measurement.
{"formula": "SrAl", "space_group": "R-3m", "property": "optical response and colour of a metal", "method": {"name": "r²SCAN+rVV10", "program": "dft", "known_error": "In our tests on 21 metals, its reflectance near 633 nm missed the measured one by 4 percentage points in the median, but by 19 to 28 in copper, TiN and AuAl₂, and in an earlier test by 38 in VN."}, "notes": ["The spectrum is that of independent particles, without local fields or spin–orbit coupling. The free electrons' damping isn't calculated, but taken as 0.1 eV. The transitions between bands are smeared by 0.1 eV, and their lifetimes, which would smooth peaks and dips, are left out.", "A reflectance is a flat surface's at normal incidence, and the colour is that of its mirror reflection in daylight. They and ε are means over polarisations. The film is free-standing and has that mean ε, and the sunlight is AM1.5G. The sphere is far smaller than the wavelength, and a value for a range is a mean over photon energy.", "Local fields would change ε most for light polarised perpendicular to its layers.", "The lowest plasmon is taken as the first energy at which ε₁ rises through zero with an ε₂ under 2, or under 5 if that zero is sharp. The strongest peak of energy loss can lie far higher. Over 8 eV ε₁ often grazes zero, so the plasmon can be many eV wide, and another zero could have counted. Its energy hasn't been tested against measurement."], "values": {"unscreened_plasma_energy_of_free_electrons_eV": 2.29, "least_unscreened_plasma_energy_over_polarisations_eV": 1.58, "polarisation_of_plasmon_and_onset": "across c", "lowest_plasmon_eV": 9.91, "interband_onset_eV": null, "reflectance_percent": {"450 nm": 45, "550 nm": 53, "633 nm": 59, "650 nm": 59}, "permittivity_at_633_nm": {"ε1": -3.8, "ε2": 15}, "interband_ε2": {"0.5 eV": 50, "0.75 eV": 25, "1 eV": 15, "1.25 eV": 11, "1.5 eV": 17, "2 eV": 15, "3 eV": 4.8, "5 eV": 3.8}, "plasmonic_quality_−ε1/ε2_at_633_nm": 0.25, "colour_CIELAB": {"L*": 78, "a*": 5, "b*": 9, "C*": 11}, "sunlight_absorbed_by_an_opaque_piece_percent": 47, "daylight_through_a_10_nm_film_percent": 39, "width_of_hyperbolic_range_eV": 0.0, "absorption_of_a_small_sphere_in_water_um2_per_um3": {"400 to 700 nm": 31, "700 to 1350 nm": 7.4}, "mean_interband_ε2_from_800_to_2500_nm": 21}, "structure": {"cell": {"a": 4.495, "c": 25.21}, "sites": [["Sr", "6c", 0, 0, 0.0903], ["Al", "6c", 0, 0, 0.3328]], "relaxed_in": "r²SCAN+rVV10", "starting_structure": "a calculated one from the Alexandria database"}, "ground_state": {"method": "r²SCAN+rVV10", "program": "dft", "energy_above_hull_meV_per_atom": 32, "magnetic_order": "none"}, "notes_on_the_results": {"notes": ["The free electrons' plasma energy is 2.29 eV (2.6 across c and 1.6 along c). The plasmon is given for light polarised across c, where the crystal conducts best. That polarisation's ε₁ first rises through zero at 1.07 eV, but with an ε₂ of 7.0 that is too damped to count as a plasmon. The lowest zero that is sharp, or has little loss, is the plasmon at 9.91 eV. By axis, the lowest plasmons are: none under 8 eV (a zero at 1.07 eV is too damped) across c and 2.35 eV (a zero at 0.19 eV is too damped) along c.", "Up to 8 eV, the mean ε₂ of the transitions between bands has local peaks of 25 at 1.6 eV and 6.0 at 3.6 eV. For light polarised across c, the ε₂ of the transitions between bands is already over 1 at 0.3 eV, the lowest energy that is looked at, so no onset is given. A clear window, in which it stays under 1 just above the plasmon, is looked for only where the plasmon lies under 5 eV.", "At 633 nm, depending on the polarisation, it reflects 58% across c and 62% along c, a contrast of 4 points.", "Between 0.5 and 5 eV, a small sphere of it in water absorbs with its most prominent peak at 3.16 eV, where its cross-section for each volume is 59 μm² per μm³ and ε is −2.6 + 4.2i for the polarisation that absorbs most. By 5 eV that cross-section has risen further, to 118. The sphere's plasmon needs ε₁ near −3.5 and a small ε₂.", "From 2.36 eV to 4.23 eV, ε₁ is negative for one polarisation and positive for another, and that is the widest of several such stretches. But to count as hyperbolic it has to be larger in size than ε₂ in both, and no such range is 0.05 eV wide. Within that stretch it comes nearest at 2.87 eV, where ε is −4.8 + 5.6i across c and 3.7 + 4.3i along c.", "The remaining notes are on the crystal's structure and ground state.", "Another structure of this formula, one built by analogy with a form of EuAl, in space group Pmmn, lies 21 meV per atom below the crystal."]}, "run_times": {"this_property": ["r²SCAN+rVV10 single point with independent-particle optics (4 atoms, 400 k-points, 64 bands, k·p interpolation between the k-points): 31 s on 4 vCPUs (AMD EPYC)."]}}